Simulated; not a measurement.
{"formula": "Li2O", "space_group": "Fm-3m", "property": "a U for most anions' p and metals' d shells, and the gap", "method": {"name": "ACBN0, starting from the crystal as relaxed in r²SCAN", "program": "Octopus 16.4; Quantum ESPRESSO 7.5", "run_in": "PBEsol+U by ACBN0", "as_run": ["Octopus calculated a U, less its J, for each shell below, from its own orbitals and occupations by ACBN0, self-consistently in PBEsol, without spin or spin–orbit coupling and with no atom moved."], "by_quantity": ["band gap: PBEsol with ACBN0's U's"], "in_general": "ACBN0 gives most anions' p shells and most metals' filled or filling d shells a U, from their Hartree–Fock energy, self-consistently in PBEsol without spin–orbit coupling. Its orbitals aren't orthogonalised, which can change gaps by 1 eV. A magnet starts from its ground state's order, and its orbitals' states aren't searched. On 67 crystals, four magnetic, our tests missed measured gaps by 0.5 eV on average, and by up to 2.4. Octopus calculates the U's and the bands, and Quantum ESPRESSO checks the gap with the same U's. Our own scripts read the gaps from them."}, "notes": ["Octopus calculated a U, less its J, for each shell below, from its own orbitals and occupations by ACBN0, self-consistently in PBEsol, without spin or spin–orbit coupling and with no atom moved.", "Hubbard U: O 2p 10.44 eV. No other shell gets one. A state counts towards a U by its share on that shell, so the U is smaller, often by half, where the shell's band mixes with another.", "The band edges were sought on the k-mesh, and at the ground state's own edges and nearest valleys."], "values": {"band_gap_by_ACBN0_in_eV": 8.42, "mean_U_of_the_most_electronegative_anion's_p_shell_by_ACBN0_in_eV": 10.4}, "structure": {"cell": {"a": 4.573}, "sites": [["Li", "8c", 0.25, 0.25, 0.25], ["O", "4a", 0, 0, 0]], "relaxed_in": "r²SCAN", "starting_structure": "a measured one from the Crystallography Open Database"}, "notes_on_the_results": {"notes": ["Band gap: those U's give 8.42 eV (Quantum ESPRESSO, which checks it, gives 8.50 eV). It is indirect, and the least direct one is 9.04 eV. In plain PBEsol, on the same structure, the gap is 4.90 eV."]}, "run_times": {"this_calculation": ["Octopus, PBEsol ACBN0 self-consistent DFT+U ground state with a second run without U (3 atoms, 6×6×6 k-mesh, 20×20×20 real-space grid): 47 s on 16 vCPUs (Intel Xeon)."]}}